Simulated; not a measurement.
{"step": "CCHC(O)O* → CHC* + CO2*", "face": "Pt(111)", "about": "Part of a network of reactions for the thermal atomic layer deposition of Pt on itself. The slab was cut from the crystal at rev-vdW-DF2's lattice (a = 3.954 Å), and is 6.8 Å thick, with its lowest 50% of atoms held. In rev-vdW-DF2's tests of this slab with Cl, CO and an adatom, a finer k-mesh than the energies' moved an energy of adsorption by up to 0.02 eV (1.5%), a wider cell (where the site was the same) by 0.03 eV (1.7%), and more held layers by 0.04 eV (2.7%), where the percentages are of those energies' mean size.", "method": "Plane-wave PAW DFT in our DFT code. rev-vdW-DF2 made the structures and vibrations, from starts that learned potentials proposed, and r²SCAN+rVV10, optB88-vdW and RPBE are single points on those structures. optB88-vdW is close kin to rev-vdW-DF2, so their agreement shows little, and RPBE has no dispersion, so it binds large fragments too weakly. A star marks what is adsorbed. Each fragment is alone in its cell on a clean face, where a film that grows is crowded and rough. Energies are electronic, with no zero-point energy unless they say so. The slab is Pt76, with its lowest 38 atoms held, in a cell of 1.29 nm² by 25 Å, with a dipole correction. Its k-mesh is 2×2 shifted for structures and 3×3 shifted for energies, which are extrapolated from a Gaussian smearing of 0.2 eV. Each energy had a search for lower electronic states. rev-vdW-DF2's also tested for a magnet, and the other methods have spin only where it found one. Wavenumbers are with the slab held still, so by the reduced mass the stretch of a bond to one of its atoms is too low, by up to about half where that atom is much the lighter. Reactants and products are each at their lowest found, and apart, from runs that aren't among those timed here. Atoms count as bonded within 1.22 times the sum of their covalent radii plus 0.1 Å, and hollows of different stacking aren't told apart.", "search": "The learned potential PET-MAD began 18 scans and 40 guesses with the bonds half made, and refined the lowest, which it also tried at 24 other places. Another learned potential climbed from 32 copies of the lowest tops. DFT tried 4 of the lowest paths, and a lower one may exist. Moves between sites and conformers are taken to be faster than the step. One calculator jumped between all these structures, which is the likely cause of any warning on its trajectory's energy.", "known_errors": ["Against 15 barriers of small molecules on Ru, Rh, Ir and NiAl, derived from measurements (three are those of functionals that match molecular beams, one of them RPBE), the mean absolute error was 0.41 eV (46% of the mean size) in rev-vdW-DF2, 0.50 (55%) in r²SCAN+rVV10, 0.35 (39%) in optB88-vdW and 0.16 (18%) in RPBE. On average rev-vdW-DF2 put the 7 from the gas 0.56 eV (77%) too low, the 5 splittings on the surface 0.29 eV (31%) too low and the 3 recombinations 0.28 eV (22%) too high. In rev-vdW-DF2, 29 differences between them of over 0.2 eV (0.87 on average) were 58% off, and 86% had the right sign. So rev-vdW-DF2 missed our pass mark (0.2 eV and 25%, with differences under 50% off and 85% right in sign). RPBE met it. Trends between faces are barely tested. No measured case had a halogen, a precursor or a large ligand, or was on Mo or a silicide.", "A random 162 steps were searched again on PET-MAD alone, about three times as hard and from another seed. In rev-vdW-DF2 its top was over 0.1 eV lower (about 14% of a typical barrier) in 24, and that much higher in 11. Only 10 of the lower ones were converged saddles that lead to the products, and those were at most 0.5 eV lower.", "As a test of the program alone, VASP made r²SCAN+rVV10 single points on the same structures for 1099 steps of smaller fragments without spin. Its barriers differed from our DFT code's by a mean 0.004 eV (0.6% of their mean size), and by at most 0.03."], "outcome": "The top is a saddle that was converged on DFT's forces, with a negative curvature along its mode. DFT relaxations from its two sides gave the structures before and after it. Those could stop at 0.05 eV/Å, so either may be a shelf and no true minimum.", "top_above_the_reactants_eV": {"rev-vdW-DF2": 1.03, "r²SCAN+rVV10": 1.1, "optB88-vdW": 0.98, "RPBE": 0.94, "range": "0.16 eV, 16% of their mean size (0.12 eV without RPBE)"}, "reaction_energy_eV": {"rev-vdW-DF2": 0.2, "r²SCAN+rVV10": 0.21, "optB88-vdW": 0.19, "RPBE": -0.09, "range": "0.30 eV, 174% of their mean size (0.02 eV without RPBE)", "signs": "differ, but only by RPBE's"}, "rates": {"about": "By transition-state theory, at kT/h over the highest in free energy of the top and the two sides, with no tunnelling, diffusion or count of equivalent paths. Where two fragments meet, a constant is per site, and is to be multiplied by both coverages. The adsorbate's atoms vibrate harmonically on a rigid slab, with imaginary modes and those under 50 cm⁻¹ raised to that, which understates the entropy of what is loosely bound.", "°C": [200, 300, 400], "forward": {"rev-vdW-DF2_zero_point_change_to_the_top_eV": -0.1, "rev-vdW-DF2_prefactor_over_the_top_at_300_°C_per_s": "1.1e+14", "log10_rate_constant_per_s": {"rev-vdW-DF2": [4.1, 5.9, 7.2], "r²SCAN+rVV10": [3.3, 5.3, 6.7], "optB88-vdW": [4.6, 6.3, 7.6], "RPBE": [5.0, 6.7, 7.9], "range": [1.7, 1.4, 1.2], "range_without_RPBE": [1.3, 1.0, 0.9]}}, "backward": {"rev-vdW-DF2_zero_point_change_to_the_top_eV": -0.02, "rev-vdW-DF2_prefactor_over_the_top_at_300_°C_per_s": "1.5e+11", "log10_rate_constant_per_s": {"rev-vdW-DF2": [2.6, 4.1, 5.1], "r²SCAN+rVV10": [2.0, 3.6, 4.7], "optB88-vdW": [3.0, 4.4, 5.4], "RPBE": [0.5, 2.3, 3.6], "range": [2.5, 2.1, 1.8], "range_without_RPBE": [1.0, 0.8, 0.7]}}}, "in_rev-vdW-DF2": {"apart": {"CCHC(O)O*": "C to 3 Pt; C to 1 Pt; O to 1 Pt", "CHC*": "C to 3 Pt; C to 2 Pt", "CO2*": "no bond to the slab"}, "along_the_path": {"before": {"eV_against_the_top_on_the_structures_mesh": -1.02, "parting_C2–C4_Å": 1.52, "bonded": "C to 3 Pt; C to 1 Pt; O to 1 Pt"}, "top": {"eV_against_the_top_on_the_structures_mesh": 0.0, "parting_C2–C4_Å": 2.16, "bonded": "C to 3 Pt; C to 1 Pt; O to 1 Pt"}, "after": {"eV_against_the_top_on_the_structures_mesh": -0.83, "parting_C2–C4_Å": 4.86, "bonded": "C to 3 Pt; C to 2 Pt"}}, "at_the_top": {"bonds_to_the_slab_Å": {"C1–Pt(s)": [1.99, 2.02, 2.18], "C2–Pt(s)": [2.11], "O6–Pt(s)": [2.36]}, "own_bonds_Å": {"C1–C2": 1.35, "C2–H3": 1.09, "C4–O5": 1.18, "C4–O6": 1.21}, "bader_charge_e": -0.42, "bader_charges_e": {"C1": -0.24, "C2": -0.15, "H3": 0.14, "C4": 1.99, "O5": -1.06, "O6": -1.1}, "work_function_eV": {"clean": 5.95, "with_it": 5.95}, "d_band_centre_of_the_bonded_atoms_when_clean_eV": -2.18, "largest_move_of_a_slab_atom_Å": 0.24, "wavenumbers_cm-1": "474i 28 80 88 171 218 327 394 429 439 493 597 748 818 1195 1377 2053 3116", "structure_Å": "C1 0.00 0.00 1.18; C2 -0.66 0.80 2.04; H3 -1.37 0.61 2.84; C4 0.76 2.05 3.10; O5 0.78 1.48 4.13; O6 1.09 2.95 2.36; Pt(s) -0.71 -1.55 0.09; Pt(s) -1.17 1.49 0.11; Pt(s) 1.65 0.18 0.08; Pt(s) 1.23 3.03 0.01"}}, "run_times": ["a search for a fragment's poses with the learned potential PET-MAD (82 atoms): 1,009 s on 16 vCPUs (Intel Xeon).", "a search for a step's saddles with the learned potential PET-MAD (82 atoms): 1,452 s on 16 vCPUs (Intel Xeon).", "rev-vdW-DF2 search for a saddle and its ends in our DFT code, with the learned potential PET-MAD choosing the steps, 2 runs (82 atoms): 871 to 3,361 s each on 16 vCPUs (AMD EPYC, Intel Xeon).", "rev-vdW-DF2 relaxation of a slab in our DFT code (76 atoms): 85 s on 16 vCPUs (Intel Xeon).", "rev-vdW-DF2 single point on a slab in our DFT code, with a search for lower electronic states, 3 runs (76 to 82 atoms): 26 to 550 s each on 16 vCPUs (AMD EPYC).", "r²SCAN+rVV10 single point on a slab in our DFT code, with a search for lower electronic states, 2 runs (76 to 82 atoms): 201 to 522 s each on 16 vCPUs (AMD EPYC, Intel Xeon).", "optB88-vdW single point on a slab in our DFT code, with a search for lower electronic states, 2 runs (76 to 82 atoms): 78 to 106 s each on 16 vCPUs (AMD EPYC).", "RPBE single point on a slab in our DFT code, with a search for lower electronic states, 2 runs (76 to 82 atoms): 69 to 88 s each on 16 vCPUs (AMD EPYC, Intel Xeon).", "searches for saddles and their ends with a learned potential, and not DFT (82 atoms): 37 s on one shared H100.", "rev-vdW-DF2 force constants of an adsorbate by finite differences in our DFT code (82 atoms): 2,232 s on 16 vCPUs (Intel Xeon)."]}